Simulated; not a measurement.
{"formula": "Cs3Tl2Br7", "space_group": "I4/mmm", "property": "relaxed structure and formation energy", "method": {"name": "r²SCAN+rVV10", "program": "our DFT code"}, "notes": ["A learned potential took the relaxation's first steps, and DFT finished it. No distortion of lower symmetry was looked for, except any that an order of spins or orbitals brings, so the crystal may be unstable against one.", "The values with spin–orbit coupling rest on a further run, with no atom moved. All the others leave it out. In our tests on six compounds, our DFT code and VASP differed by 0.01 eV per atom on average in the coupling's effect on the formation energy.", "The hull is built from a list of measured and predicted phases of these elements, in the same method. Most of those were relaxed by a learned potential and then loosely by DFT, which in a few left the potential's cell as it was.", "Without spin–orbit coupling, which lowers free atoms of Tl, Pb, Bi and Po, the cohesive energy is too high.", "The states at the Fermi level are averaged over about 0.1 eV.", "A label such as Cs1 counts that element's sites, in the structure's order.", "The formation energy is relative to bcc Cs, hcp Tl and solid Br₂.", "Our list of phases has no other structure of this formula, so none was compared."], "caution": "Some of these results are doubtful; see the notes after them.", "values": {"formation_energy_eV_per_atom": -1.395, "energy_above_hull_meV_per_atom": 33, "cohesive_energy_eV_per_atom": 2.85, "band_gap_eV": 0.0, "states_at_fermi_level_per_eV_per_atom": 0.18, "unenhanced_sommerfeld_coefficient_mJ_per_K2_per_mol_of_atoms": 0.43, "density_g_per_cm3": 4.77, "volume_Å3_per_atom": 39.68, "magnetic_order": "none", "formation_energy_with_spin_orbit_eV_per_atom": -1.377, "band_gap_with_spin_orbit_eV": 0.0, "states_at_fermi_level_with_spin_orbit_per_eV_per_atom": 0.18, "dimensions_of_bonding": 3, "is_polar": false, "nearest_neighbours_Å": {"Tl–Br": 2.85, "Cs–Br": 3.54}, "neighbours": {"Cs1": "12 Br (8 at 4.01 and 4 at 4.02 Å) [CsBr₁₂ cuboctahedron]", "Cs2": "9 Br (1 at 3.54, 4 at 3.78 and 4 at 4.06 Å)", "Tl": "6 Br (4 at 2.85, 1 at 2.91 and 1 at 2.95 Å) [TlBr₆ octahedron]", "Br1": "2 Tl at 2.95 Å (180° apart) and 4 Cs at 4.02 Å", "Br2": "1 Tl at 2.91 Å and 5 Cs (1 at 3.54 and 4 at 4.06 Å)", "Br3": "2 Tl at 2.85 Å (175° apart) and 4 Cs (2 at 3.78 and 2 at 4.01 Å)"}, "lowest_mixture_of_other_formulas": [{"formula": "Cs11Tl6Br29", "space_group": "C2", "share_of_atoms": 0.639, "formation_energy_eV_per_atom": -1.36, "structure_is_by_analogy": true}, {"formula": "CsBr", "space_group": "Pm-3m", "share_of_atoms": 0.194, "formation_energy_eV_per_atom": -2.06, "structure_is_from": "the Materials Project"}, {"formula": "TlBr", "space_group": "Pm-3m", "share_of_atoms": 0.167, "formation_energy_eV_per_atom": -0.954, "structure_is_from": "the Materials Project"}], "energy_above_that_mixture_meV_per_atom": 33}, "structure": {"cell": {"a": 5.686, "c": 29.449}, "sites": [["Cs", "2a", 0, 0, 0], ["Cs", "4e", 0, 0, 0.1806], ["Tl", "4e", 0, 0, 0.3997], ["Br", "2b", 0, 0, 0.5], ["Br", "4e", 0, 0, 0.3009], ["Br", "8g", 0, 0.5, 0.0959]], "relaxed_in": "r²SCAN+rVV10", "before_relaxation": {"source": "a calculated one from the Alexandria database", "space_group": "I4/mmm", "cell": {"a": 5.843, "c": 30.033}, "sites": [["Cs", "2a", 0, 0, 0], ["Cs", "4e", 0, 0, 0.1811], ["Tl", "4e", 0, 0, 0.3999], ["Br", "2b", 0, 0, 0.5], ["Br", "4e", 0, 0, 0.3018], ["Br", "8g", 0, 0.5, 0.0968]]}}, "notes_on_the_results": {"notes": ["Through its 6 Br, Tl shares corners with 5 Tl (Tl–Br–Tl 175 to 180°). That count leaves out Cs.", "The relaxed crystal is itself among the listed phases, one from Alexandria.", "No moments survive from a start with parallel spins.", "In our runs, under 1% of the halogen-rich crystals that began from a measured structure were metals without moments. So the real crystal may distort, split its valences or take moments, and have a gap, though HSE06 seldom opened one in such a metal's own structure."], "on_the_method": {"known_error": "On compounds with a large volume per atom in our tests, it missed measured formation enthalpies by 0.06 eV per atom and volumes by 1.7% on average. Its competing phases and elements may have used any of our builds. Put on one zero, their energies agreed within 0.13 meV per atom in nine of ten, but about one magnetic run in fifty ended in another state."}}, "run_times": {"relaxation_and_ground_state": ["The learned potential PET-MAD, first guess at the structure, which DFT may not use (12 atoms): 11 s on 4 vCPUs (Intel Xeon).", "Our DFT code, r²SCAN+rVV10 single point, 3 runs (12 atoms): from 9 s (49 k-points, light settings) to 16 s (25 k-points, spin-polarised) on 4 vCPUs, summing to 40 s.", "Our DFT code, r²SCAN+rVV10 relaxation, 2 runs (12 atoms): 14 s (243 k-points, 6 steps) and 21 s (100 k-points, 7 steps) on 16 vCPUs.", "Our DFT code, r²SCAN+rVV10 single point with band energies (12 atoms, 100 k-points, bands at 60 k-points): 11 s on 16 vCPUs (AMD EPYC).", "Our DFT code, r²SCAN+rVV10 single point with density of states (12 atoms, 49 k-points, 392-point k-mesh for the density of states): 9 s on 16 vCPUs (AMD EPYC).", "Our DFT code, r²SCAN+rVV10+SOC single point with density of states (12 atoms, 49 k-points, 392-point k-mesh for the density of states): 34 s on 16 vCPUs (Intel Xeon).", "Together these used 27 vCPU-minutes."]}}